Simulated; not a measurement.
{"step": "CH3C(CH)C(CH2)CH3* + O* → CH3C(CH)C(CH)CH3* + OH*", "face": "Ru(10-11)", "about": "Part of a network of reactions for the thermal atomic layer deposition of Ru on itself. The slab was cut from the crystal at rev-vdW-DF2's lattice (a = 2.711, c = 4.276 Å), and is 6.5 Å thick, with its lowest 50% of atoms held. In rev-vdW-DF2 its surface energy is 10% above that of the lowest face that was tried, (0001). In rev-vdW-DF2's tests of this slab with Cl, CO and an adatom, a finer k-mesh than the energies' moved an energy of adsorption by up to 0.02 eV (1.0%), a wider cell (where the site was the same) by 0.008 eV (0.4%), and more held layers by 0.09 eV (4.8%), where the percentages are of those energies' mean size.", "method": "Plane-wave PAW DFT in our DFT code. rev-vdW-DF2 made the structures and vibrations, from starts that learned potentials proposed, and r²SCAN+rVV10, optB88-vdW and RPBE are single points on those structures. optB88-vdW is close kin to rev-vdW-DF2, so their agreement shows little, and RPBE has no dispersion, so it binds large fragments too weakly. A star marks what is adsorbed. Each fragment is alone in its cell on a clean face, where a film that grows is crowded and rough. Energies are electronic, with no zero-point energy unless they say so. The slab is Ru56, with its lowest 28 atoms held, in a cell of 0.93 nm² by 25 Å, with a dipole correction. Its k-mesh is 2×2 shifted for structures and 3×3 for energies, which are extrapolated from a Gaussian smearing of 0.2 eV. Each energy had a search for lower electronic states. rev-vdW-DF2's also tested for a magnet, and the other methods have spin only where it found one. Wavenumbers are with the slab held still, so by the reduced mass the stretch of a bond to one of its atoms is too low, by up to about half where that atom is much the lighter. Reactants and products are each at their lowest found, and apart, from runs that aren't among those timed here. Atoms count as bonded within 1.22 times the sum of their covalent radii plus 0.1 Å, and hollows of different stacking aren't told apart.", "search": "The learned potential PET-MAD began 18 scans and 40 guesses with the bonds half made, and refined the lowest, which it also tried at 24 other places. Another learned potential climbed from 32 copies of the lowest tops. DFT tried 2 of the lowest paths, and a lower one may exist. Moves between sites and conformers are taken to be faster than the step. One calculator jumped between all these structures, which is the likely cause of any warning on its trajectory's energy.", "known_errors": ["Against 15 barriers of small molecules on Ru, Rh, Ir and NiAl, derived from measurements (three are those of functionals that match molecular beams, one of them RPBE), the mean absolute error was 0.41 eV (46% of the mean size) in rev-vdW-DF2, 0.50 (55%) in r²SCAN+rVV10, 0.35 (39%) in optB88-vdW and 0.16 (18%) in RPBE. On average rev-vdW-DF2 put the 7 from the gas 0.56 eV (77%) too low, the 5 splittings on the surface 0.29 eV (31%) too low and the 3 recombinations 0.28 eV (22%) too high. In rev-vdW-DF2, 29 differences between them of over 0.2 eV (0.87 on average) were 58% off, and 86% had the right sign. So rev-vdW-DF2 missed our pass mark (0.2 eV and 25%, with differences under 50% off and 85% right in sign). RPBE met it. Trends between faces are barely tested. No measured case had a halogen, a precursor or a large ligand, or was on Mo or a silicide.", "A random 162 steps were searched again on PET-MAD alone, about three times as hard and from another seed. In rev-vdW-DF2 its top was over 0.1 eV lower (about 14% of a typical barrier) in 24, and that much higher in 11. Only 10 of the lower ones were converged saddles that lead to the products, and those were at most 0.5 eV lower.", "As a test of the program alone, VASP made r²SCAN+rVV10 single points on the same structures for 1099 steps of smaller fragments without spin. Its barriers differed from our DFT code's by a mean 0.004 eV (0.6% of their mean size), and by at most 0.03."], "outcome": "The top is a saddle that was converged on DFT's forces, with a negative curvature along its mode. DFT relaxations from its two sides gave the structures before and after it. Those could stop at 0.05 eV/Å, so either may be a shelf and no true minimum.", "top_above_the_reactants_eV": {"rev-vdW-DF2": 1.29, "r²SCAN+rVV10": 1.37, "optB88-vdW": 1.34, "RPBE": 1.26, "range": "0.11 eV, 8% of their mean size (0.08 eV without RPBE)"}, "reaction_energy_eV": {"rev-vdW-DF2": 0.03, "r²SCAN+rVV10": -0.05, "optB88-vdW": 0.07, "RPBE": 0.08, "range": "0.13 eV, of values near zero (0.12 eV without RPBE)", "signs": "differ"}, "rates": {"about": "By transition-state theory, at kT/h over the highest in free energy of the top and the two sides, with no tunnelling, diffusion or count of equivalent paths. Where two fragments meet, a constant is per site, and is to be multiplied by both coverages. The adsorbate's atoms vibrate harmonically on a rigid slab, with imaginary modes and those under 50 cm⁻¹ raised to that, which understates the entropy of what is loosely bound.", "°C": [200, 300, 400], "forward": {"rev-vdW-DF2_zero_point_change_to_the_top_eV": -0.17, "rev-vdW-DF2_prefactor_over_the_top_at_300_°C_per_s": "1.6e+13", "log10_rate_constant_per_s": {"rev-vdW-DF2": [1.1, 3.3, 4.9], "r²SCAN+rVV10": [0.3, 2.6, 4.2], "optB88-vdW": [0.6, 2.9, 4.5], "RPBE": [1.4, 3.6, 5.1], "range": [1.1, 1.0, 0.9], "range_without_RPBE": [0.8, 0.7, 0.7]}}, "backward": {"rev-vdW-DF2_zero_point_change_to_the_top_eV": -0.15, "rev-vdW-DF2_prefactor_over_the_top_at_300_°C_per_s": "9.2e+12", "log10_rate_constant_per_s": {"rev-vdW-DF2": [1.0, 3.1, 4.6], "r²SCAN+rVV10": [-0.6, 1.8, 3.5], "optB88-vdW": [1.0, 3.1, 4.6], "RPBE": [1.9, 3.9, 5.2], "range": [2.5, 2.1, 1.7], "range_without_RPBE": [1.6, 1.3, 1.1]}}}, "in_rev-vdW-DF2": {"apart": {"CH3C(CH)C(CH2)CH3*": "C to 3 Ru; C to 1 Ru (×2); C to 2 Ru; H to 1 Ru", "O*": "O to 3 Ru", "CH3C(CH)C(CH)CH3*": "C to 3 Ru (×2); C to 1 Ru (×2); H to 1 Ru", "OH*": "O to 3 Ru"}, "along_the_path": {"before": {"eV_against_the_top_on_the_structures_mesh": -1.24, "parting_C9–H10_Å": 1.1, "forming_H10–O16_Å": 3.88, "bonded": "C to 3 Ru; C to 1 Ru (×3); O to 3 Ru"}, "top": {"eV_against_the_top_on_the_structures_mesh": 0.0, "parting_C9–H10_Å": 1.41, "forming_H10–O16_Å": 1.41, "bonded": "C to 3 Ru (×2); C to 1 Ru (×2); O to 2 Ru"}, "after": {"eV_against_the_top_on_the_structures_mesh": -0.82, "parting_C9–H10_Å": 2.31, "forming_H10–O16_Å": 0.98, "bonded": "C to 3 Ru (×2); C to 1 Ru (×2); O to 2 Ru"}}, "at_the_top": {"bonds_to_the_slab_Å": {"C1–Ru(s)": [2.07, 2.11, 2.16], "C3–Ru(s)": [2.33], "C8–Ru(s)": [2.3], "C9–Ru(s)": [2.18, 2.21, 2.27], "O16–Ru(s)": [1.98, 1.99]}, "own_bonds_Å": {"C1–H2": 1.15, "C1–C3": 1.44, "C3–C4": 1.51, "C3–C8": 1.46, "C8–C9": 1.46, "C8–C12": 1.51}, "bader_charge_e": -1.36, "bader_charges_e": {"C1": -0.43, "C3": -0.05, "C4": 0.03, "C8": -0.06, "C9": -0.48, "C12": 0.03, "O16": -0.9}, "work_function_eV": {"clean": 5.2, "with_it": 4.26}, "d_band_centre_of_the_bonded_atoms_when_clean_eV": -1.38, "largest_move_of_a_slab_atom_Å": 0.12, "wavenumbers_cm-1": "1444i 78 105 128 190 220 221 251 274 290 321 347 360 428 473 492 504 533 551 575 665 714 918 960 977 980 1013 1035 1061 1123 1183 1239 1299 1319 1349 1358 1412 1424 1428 1438 2422 2642 2909 2913 2985 2987 3020 3022", "structure_Å": "C1 0.00 0.00 1.28; H2 -0.55 -0.92 1.71; C3 0.97 0.60 2.16; C4 1.64 -0.17 3.27; H5 1.57 -1.25 3.09; H6 2.70 0.09 3.36; H7 1.15 0.05 4.24; C8 0.97 2.06 2.17; C9 -0.09 2.70 1.41; H10 -1.45 2.32 1.38; H11 -0.39 3.71 1.82; C12 1.71 2.81 3.25; H13 1.68 3.89 3.07; H14 1.25 2.61 4.24; H15 2.77 2.51 3.30; O16 -2.82 2.66 1.41; Ru(s) -0.62 1.31 -0.19; Ru(s) -0.58 -1.42 -0.24; Ru(s) 1.72 -0.04 0.05; Ru(s) 1.66 2.71 0.07; Ru(s) -0.56 4.11 -0.30; Ru(s) -3.22 4.09 0.10; Ru(s) -3.28 1.27 0.07"}}, "run_times": ["a search for a fragment's poses with the learned potential PET-MAD (71 atoms): 436 s on 16 vCPUs (Intel Xeon).", "a search for a step's saddles with the learned potential PET-MAD (72 atoms): 1,194 s on 16 vCPUs (Intel Xeon).", "rev-vdW-DF2 search for a saddle and its ends in our DFT code, with the learned potential PET-MAD choosing the steps (72 atoms): 548 s on 16 vCPUs (AMD EPYC).", "rev-vdW-DF2 relaxation of a slab in our DFT code (56 atoms): 27 s on 16 vCPUs (AMD EPYC).", "rev-vdW-DF2 single point on a slab in our DFT code, with a search for lower electronic states, 3 runs (56 to 72 atoms): 19 to 556 s each on 16 vCPUs (AMD EPYC, Intel Xeon).", "r²SCAN+rVV10 single point on a slab in our DFT code, with a search for lower electronic states, 2 runs (56 to 72 atoms): 107 to 150 s each on 16 vCPUs (AMD EPYC).", "optB88-vdW single point on a slab in our DFT code, with a search for lower electronic states, 2 runs (56 to 72 atoms): 43 to 68 s each on 16 vCPUs (AMD EPYC, Intel Xeon).", "RPBE single point on a slab in our DFT code, with a search for lower electronic states, 2 runs (56 to 72 atoms): 29 to 91 s each on 16 vCPUs (AMD EPYC, Intel Xeon).", "searches for saddles and their ends with a learned potential, and not DFT (72 atoms): 13 s on one shared H100.", "rev-vdW-DF2 force constants of an adsorbate by finite differences in our DFT code, 3 runs (72 atoms): 349 to 2,036 s each on 16 vCPUs (AMD EPYC, Intel Xeon)."]}